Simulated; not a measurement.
{"formula": "YCrNpO6", "space_group": "P-31c", "property": "relaxed structure and formation energy", "method": {"name": "r²SCAN", "program": "dft", "known_error": "On compounds of Pa to Cm in our tests, with or without rVV10, it missed over 50 measured formation enthalpies by 0.07 to 0.08 eV per atom and 147 volumes by 2.2% on average."}, "notes": ["A learned potential took the relaxation's first steps, and DFT finished it. No distortion of lower symmetry was looked for, except any that an order of spins or orbitals brings, so the crystal may be unstable against one.", "The values with spin–orbit coupling rest on a further run, with no atom moved and the spins started along c. All the others leave it out. With Pa to Cm we haven't tested the coupling's effect on the formation energy against measurement, and it can differ much between functionals and between programs.", "The hull is built from a list of measured and predicted phases of these elements, in the same method. Most of those were relaxed by a learned potential and then loosely by DFT, which in a few left the potential's cell as it was.", "In our tests the cohesive energies of 22 transition metals missed by 0.4 eV per atom on average, and a compound carries its elements' errors in proportion.", "In our tests the cohesive energies of Th to Cm missed by up to 1 eV per atom.", "Our list of phases has no other structure of this formula, so none was compared.", "A partly filled 5f shell has several states in r²SCAN, and a calculation can end in one that is up to 0.1 eV per atom above the lowest, with another gap and another ranking of the magnetic orders.", "The moments on neptunium are the spins alone, without the orbital moment, which opposes the spin and is usually as large or larger. The real moments on neptunium, and their order, may be quite different, or they may vanish.", "Neptunium has no stable isotope, so this crystal is radioactive.", "With spin–orbit coupling a gap in r²SCAN is usually too narrow, so it needn't be nearer the real one than the gap without.", "r²SCAN can choose the wrong magnetic order, or give one to a crystal that really has none."], "caution": "Some of these results are doubtful; see the notes after them.", "structure": {"cell": {"a": 5.272, "c": 9.734}, "sites": [["Y", "2b", 0, 0, 0], ["Cr", "2c", "1/3", "2/3", 0.25], ["Np", "2d", "2/3", "1/3", 0.25], ["O", "12i", 0.0131, 0.3587, 0.1385]], "relaxed_in": "r²SCAN", "before_relaxation": {"source": "a calculated one from the Alexandria database", "space_group": "P-31c", "cell": {"a": 5.343, "c": 9.833}, "sites": [["Y", "2b", 0, 0, 0], ["Cr", "2c", "1/3", "2/3", 0.25], ["Np", "2d", "2/3", "1/3", 0.25], ["O", "12i", 0.0073, 0.3549, 0.1383]]}}, "values": {"formation_energy_eV_per_atom": -3.127, "energy_above_hull_meV_per_atom": 27, "cohesive_energy_eV_per_atom": 6.35, "band_gap_eV": 1.4, "gap_is_direct": false, "least_direct_gap_eV": 1.52, "density_g_per_cm3": 6.72, "volume_Å3_per_atom": 13.02, "magnetic_order": "ferromagnetic", "kind_of_order_is_decided_in_this_method": false, "net_moment_μB_per_formula_unit": 4.0, "formation_energy_with_spin_orbit_eV_per_atom": -3.159, "band_gap_with_spin_orbit_eV": 1.24, "dimensions_of_bonding": 3, "is_polar": false, "nearest_neighbours_Å": {"Cr–O": 1.98, "Np–O": 2.07, "Y–O": 2.29}, "neighbours": {"Y": "6 O at 2.29 Å [YO₆ octahedron]", "Cr": "6 O at 1.98 Å [CrO₆ octahedron, angles 85 to 93°]", "Np": "6 O at 2.07 Å [NpO₆ octahedron, angles 80 to 95°]", "O": "1 Cr at 1.98 Å, 1 Np at 2.07 Å and 1 Y at 2.29 Å"}, "shortest_distances_of_other_pairs_Å": {"Cr–Np": 3.04, "Y–Cr": 3.9, "Y–Np": 3.9}, "lowest_mixture_of_other_formulas": [{"formula": "YNpO4", "space_group": "R-3m", "share_of_atoms": 0.667, "formation_energy_eV_per_atom": -3.639, "structure_is_from": "Alexandria"}, {"formula": "CrO2", "space_group": "P4_2/mnm", "share_of_atoms": 0.333, "formation_energy_eV_per_atom": -2.185, "structure_is_from": "the Materials Project"}], "energy_above_that_mixture_meV_per_atom": 27}, "notes_on_the_results": {"notes": ["Through its 6 O, Y shares corners with 6 Cr and 6 Np. Through its 6 O, Cr shares edges with 3 Np, and corners with 6 Y. Through its 6 O, Np shares edges with 3 Cr, and corners with 6 Y.", "The formation energy is relative to hcp Y (ferromagnetic in r²SCAN, unlike the real metal; the moments lower that metal by about 40 meV per Y atom), antiferromagnetic bcc Cr, α-Np and O₂ molecules.", "The magnetic order is undecided, since the lowest states are too close to rank with confidence.", "The gap depends on the order: in r²SCAN and on the same k-points, another state, with opposed spins and no net moment, has a gap that is 0.11 eV wider.", "The band gap is indirect, from Γ to M. Both edges of the gap belong to the majority spin. The least direct gap within one spin lies at Γ. r²SCAN puts the filled 5f levels of neptunium too high and the empty ones too low, so the real gap may be much wider than r²SCAN's, as it was by 1.5 to 2 eV in our tests of three dioxides."]}, "run_times": {"relaxation_and_ground_state": ["The learned potential PET-OMat, first guess at the structure, which DFT may not use (18 atoms): 10 s on 4 vCPUs (Intel Xeon).", "r²SCAN single point, 10 runs (18 atoms): from 19 s (48 k-points, light settings) to 57 s (96 k-points, spin-polarised, light settings) on 4 vCPUs (Intel Xeon), summing to 7.2 min.", "r²SCAN single point, 26 runs (spin-polarised): from 10 s (36 atoms, 24 k-points, light settings) to 3.1 min (72 atoms, 12 k-points, light settings) on 16 vCPUs, summing to 24 min.", "r²SCAN relaxation (18 atoms, 48 k-points, spin-polarised, 5 steps): 48 s on 16 vCPUs (Intel Xeon).", "r²SCAN single point with band energies, 2 runs (18 atoms, 196 k-points, spin-polarised): 25 s (bands at 52 k-points) and 33 s (bands at 9 k-points) on 16 vCPUs (Intel Xeon).", "r²SCAN single point with band energies (18 atoms, 32 k-points, bands at 11 k-points, spin-polarised): 48 s on 4 vCPUs (Intel Xeon).", "r²SCAN+SOC single point with band energies, 2 runs (18 atoms, 32 k-points): 64 s (bands at 11 k-points) and 3.1 min (with a search for the band edges over many further k-points) on 16 vCPUs (Intel Xeon).", "Together these used 8.6 vCPU-hours."]}}